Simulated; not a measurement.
{"film": "amorphous As₂Se₃", "guest": "Zr", "method": "Plane-wave PAW DFT in our DFT code, at Γ, in fixed periodic cells with one added atom of the guest. Many starts were proposed by a learned potential, and r²SCAN found every structure here, with a cutoff of 330 eV, coarse grids and a held total spin. Energies are single points at those structures, with a free spin and the program's search for lower electronic states, in r²SCAN, r²SCAN+rVV10 and PBEsol at 570 eV, and in HSE06 and DD-PBE0 at 510 eV. (The cutoffs are smooth, and the program's warnings quote their upper ends, 10% higher.) Another method may prefer another site, spin or path than r²SCAN's. DD-PBE0 is PBE0 with 1/ε∞ of exact exchange, here 0.13. A full shell with a wide gap was tested for a magnetic state only in r²SCAN. There is no spin–orbit coupling, and no thermal or zero-point term. A cell's highest filled and lowest empty Kohn–Sham levels are given where they lie at the guest, shifted for its images, which can put them outside the gap.", "cells": "The film is modelled by 6 periodic cells, with no surface, which were chosen from 10 for a low energy and a wide gap. First a learned NEP potential quenched them from the melt at a median rate of about 0.5 K/ps under 0.3 GPa, and the learned PET-MAD-S 1.6 annealed those. r²SCAN, in an earlier build of our DFT code, then aged each by keeping whichever of over 100 local disturbances lowered it, and r²SCAN+rVV10 relaxed it to zero stress. This record uses 2 of them.", "check_against_measurements": "We found no measured energy of solution or charge level to check these against. The charges missed their comparison: cells with Cu, Ag or Au are stablest at −1 at mid-gap, while tracers of all three drift as about +1 in the real glass. In HSE06, +1 lies under 0.1 eV higher (4% of the gap or less). The guest's Bader charge is nearly the same at both, so the glass holds the two further electrons. Ten ions' bonds in silica, two silicate glasses and As₂Se₃ were a mean of 3.7% from those in X-ray absorption, and mostly too long, which missed our mark of 3%. The measured ions have compensating charges nearby, which these lack, and six are in a glass of another composition.", "known_errors": "Cells scatter by a median 0.14 eV, and in 10 trials another seed's first search moved the stablest energy by a mean of 0.15 eV (each about 6% of a typical one), and at worst by 0.65 eV. In cells four times as large, 9 energies at charge +1 moved by a mean of 0.02 eV (about 1%), 16 at +2 by 0.10 eV (2%), and 10 at higher charges by 0.25 eV (5%), and at worst by 0.53 eV. About a tenth of charged sites have a potential that is centred away from the guest, and can be further off. VASP's r²SCAN, at the same structures, differed from 21 energies of solution by a mean of 0.04 eV (1.5%). A search twice as hard found a site over 0.1 eV lower for 16 of 81 charges, and ended that much higher for 3. Real films have rarer and deeper sites, and other defects, than a few small cells do, and their density may differ.", "film_alone": {"atoms_in_a_cell": {"As": 42, "Se": 63}, "density_g_per_cm3": 4.47, "r²SCAN_permittivity_at_Γ_as_a_median_of_three_cells": {"static": 10.57, "optical": 7.47}, "gap_at_Γ_eV": {"r²SCAN": 1.52, "r²SCAN+rVV10": 1.5, "PBEsol": 1.23, "HSE06": 2.0, "DD-PBE0": 2.0}, "flaws_summed_over_these_cells": {"As with 4 bonds": 1, "Se with 3 bonds": 2, "Se with 1 bonds": 1}}, "definitions": "An energy of solution is that of moving one atom from its own crystal (hcp Zr, relaxed in each semilocal method on a dense mesh), or from the vacuum, to the lowest site found in a cell. Any electrons go to or from the middle of that method's gap. A real contact sets another Fermi level, and each eV higher adds the charge × 1 eV, so a negative energy needn't mean that the metal dissolves. A charge is the whole cell's, and needn't be the guest's oxidation state. Its images are corrected by Kumagai and Oba's scheme. Charges from 0 to +4 were tried. A learned potential relaxed over 100 starts in a cell, in its voids and its bonds, and at each charge r²SCAN relaxed the lowest few and some others. The guest replaces no atom, so a slow reaction with the film could end lower. A charge has values only if r²SCAN leaves no loose electron, hole or spin in the film in at least half of the cells, though the film's own bonds may take up or give a pair of electrons. A level under 0 or over the gap lies in a band. Two of the film's atoms count as bonded up to 0.33 Å over their covalent radii's sum, unless both are Si, Ge, B or P and they share two or more N, O or C neighbours. A bond is listed as broken or made only if their distance also changes by over 0.5 Å, and a metal's contacts with metals, Si or Ge aren't listed.", "stablest_charge_at_mid-gap": {"r²SCAN": "0", "r²SCAN+rVV10": "0", "PBEsol": "0", "HSE06": "0", "DD-PBE0": "0"}, "its_mean_energy_of_solution_eV": {"from_its_crystal": {"r²SCAN": -4.17, "r²SCAN+rVV10": -4.29, "PBEsol": -3.91}, "from_the_free_atom": {"r²SCAN": -9.84, "r²SCAN+rVV10": -10.25, "PBEsol": -10.69, "HSE06": -9.67, "DD-PBE0": -9.75}}, "references'_moments_μB": {"the_free_atom": 4.0}, "mean_charge_levels_over_the_valence_edge_eV": {"r²SCAN": {"+4/+2": -0.31, "+2/0": 0.12}, "r²SCAN+rVV10": {"+4/+2": -0.32, "+2/0": 0.11}, "PBEsol": {"+4/+2": -0.29, "+2/0": 0.06}, "HSE06": {"+4/+2": -0.01, "+2/0": 0.42}, "DD-PBE0": {"+4/+2": 0.0, "+2/0": 0.41}}, "methods_agree_on": {"the_stablest_charge": true, "the_sign_from_its_crystal": true, "the_sign_from_the_free_atom": true}, "by_charge": {"0": {"mean_from_its_crystal_eV": {"r²SCAN": -4.17, "r²SCAN+rVV10": -4.29, "PBEsol": -3.91}, "mean_from_the_free_atom_eV": {"r²SCAN": -9.84, "r²SCAN+rVV10": -10.25, "PBEsol": -10.69, "HSE06": -9.67, "DD-PBE0": -9.75}, "r²SCAN_lowest_sites": {"cell 1": {"from_its_crystal_eV": -4.0, "film's_bonds_changed": {"broken": {"As–Se": 14, "Se–Se": 2}, "made": {"As–Se": 13}}, "neighbours_Å": "Se 2.60, Se 2.63, Se 2.71, Se 2.72, Se 2.74, Se 3.01, As 3.15", "guest's_Bader_charge_e": 1.96, "cell's_moment_μB": 0, "atoms_within_3.6_Å_of_the_guest_xyz": "Se -2.50 0.45 0.54; Se -0.14 -1.88 -1.83; Se 2.43 1.19 -0.15; Se 0.47 0.31 2.66; Se -0.39 1.52 -2.25; Se 0.50 -2.58 1.47; As -0.24 2.99 0.98; As -1.86 -0.21 2.76; As -1.52 -0.42 -3.07"}, "cell 2": {"from_its_crystal_eV": -4.34, "film's_bonds_changed": {"broken": {"As–Se": 9, "Se–Se": 1}, "made": {"As–Se": 8, "As–As": 1}}, "neighbours_Å": "Se 2.63, Se 2.67, Se 2.69, Se 2.77, Se 2.87, Se 2.93, Se 3.00", "guest's_Bader_charge_e": 1.97, "cell's_moment_μB": 0, "atoms_within_3.6_Å_of_the_guest_xyz": "Se -2.44 -0.73 0.65; Se 0.56 2.57 -0.50; Se 2.66 -0.31 0.28; Se 0.46 -2.02 -1.84; Se -1.44 0.58 -2.42; Se 0.32 -2.31 1.78; Se -0.02 1.67 2.49"}}}, "+2": {"mean_from_its_crystal_eV": {"r²SCAN": -2.89, "r²SCAN+rVV10": -3.01, "PBEsol": -2.8}, "mean_from_the_free_atom_eV": {"r²SCAN": -8.56, "r²SCAN+rVV10": -8.97, "PBEsol": -9.59, "HSE06": -8.52, "DD-PBE0": -8.58}, "r²SCAN_lowest_sites": {"cell 1": {"from_its_crystal_eV": -2.55, "charge_correction_in_that_eV": 0.5, "film's_bonds_changed": {"broken": {"As–Se": 2, "Se–Se": 1}, "made": {"As–Se": 2}}, "neighbours_Å": "Se 2.59, Se 2.60, Se 2.62, Se 2.81, Se 2.86, Se 2.92", "guest's_Bader_charge_e": 1.96, "cell's_moment_μB": 0, "atoms_within_3.6_Å_of_the_guest_xyz": "Se 2.55 0.31 -0.30; Se -1.01 1.08 -2.14; Se 0.02 2.36 1.14; Se -0.25 -2.47 1.30; Se -2.48 0.40 1.37; Se 0.82 -1.92 -2.05"}, "cell 2": {"from_its_crystal_eV": -3.22, "charge_correction_in_that_eV": 0.53, "film's_bonds_changed": {"broken": {"As–Se": 2, "Se–Se": 1}, "made": {"As–Se": 1}}, "neighbours_Å": "Se 2.60, Se 2.65, Se 2.74, Se 2.81, Se 2.94, Se 2.97, Se 2.98", "guest's_Bader_charge_e": 1.98, "cell's_moment_μB": 0, "atoms_within_3.6_Å_of_the_guest_xyz": "Se -2.21 1.02 0.92; Se 0.50 -1.71 1.97; Se 1.05 1.29 2.17; Se -1.55 -2.21 -0.79; Se 1.18 2.34 -1.33; Se -0.93 0.33 -2.80; Se 2.57 -1.05 -1.06; As -3.45 -0.85 0.16"}}}, "+4": {"mean_from_its_crystal_eV": {"r²SCAN": -0.74, "r²SCAN+rVV10": -0.87, "PBEsol": -0.98}, "mean_from_the_free_atom_eV": {"r²SCAN": -6.41, "r²SCAN+rVV10": -6.83, "PBEsol": -7.77, "HSE06": -6.49, "DD-PBE0": -6.58}, "r²SCAN_lowest_sites": {"cell 1": {"from_its_crystal_eV": -0.66, "charge_correction_in_that_eV": 1.56, "film's_bonds_changed": {"broken": {"As–Se": 12, "Se–Se": 2}, "made": {"As–Se": 11, "Se–Se": 2}}, "neighbours_Å": "Se 2.58, Se 2.66, Se 2.69, Se 2.81, Se 2.81, Se 2.84, As 2.96", "guest's_Bader_charge_e": 1.96, "cell's_moment_μB": 0, "atoms_within_3.6_Å_of_the_guest_xyz": "Se -2.51 0.45 0.38; Se 2.42 0.95 -0.56; Se 0.38 0.44 2.62; Se -0.15 -1.81 -2.14; Se -0.39 1.09 -2.56; Se 0.57 -2.43 1.36; As -0.15 2.87 0.71; As -1.93 -0.20 2.64"}, "cell 2": {"from_its_crystal_eV": -0.81, "charge_correction_in_that_eV": 1.69, "film's_bonds_changed": {"broken": {"As–Se": 6, "Se–Se": 1}, "made": {"As–Se": 6, "Se–Se": 1}}, "neighbours_Å": "Se 2.61, Se 2.62, Se 2.81, Se 2.83, Se 2.84, Se 2.95, Se 3.00", "guest's_Bader_charge_e": 1.99, "cell's_moment_μB": 0, "atoms_within_3.6_Å_of_the_guest_xyz": "Se 1.68 -2.00 0.00; Se 1.12 1.42 -1.90; Se -2.02 1.37 1.40; Se 1.97 1.50 1.35; Se -2.01 -2.00 0.03; Se 0.13 -0.76 2.85; Se -1.87 0.60 -2.26; As 3.35 -0.44 0.61"}}}}, "charges_with_no_value": {"+1": "In r²SCAN a hole lies in the film, or in a new bond between its anions, in most or all of the cells.", "+3": "In r²SCAN a hole lies in the film, or in a new bond between its anions, in most or all of the cells."}, "doubts": ["Some of these results are doubtful; see the notes after them."], "notes_on_the_results": {"doubts": ["No lower charge than the stablest was tried.", "At charge 0 in cell 1, the guest binds to or undoes a flaw of the cell's own (As with 4 bonds, Se with 3 bonds), which may hold some of the charge, and may be rarer in a real film.", "At charge 0 in cell 2, the guest binds to or undoes a flaw of the cell's own (Se with 1 bonds, Se with 3 bonds), which may hold some of the charge, and may be rarer in a real film.", "At charge +2 in cell 1, the guest binds to or undoes a flaw of the cell's own (As with 4 bonds), which may hold some of the charge, and may be rarer in a real film.", "At charge +2 in cell 2, the guest binds to or undoes a flaw of the cell's own (Se with 1 bonds), which may hold some of the charge, and may be rarer in a real film.", "At charge +4 in cell 1, the guest binds to or undoes a flaw of the cell's own (As with 4 bonds, Se with 3 bonds), which may hold some of the charge, and may be rarer in a real film.", "At charge +4 in cell 2, the guest binds to or undoes a flaw of the cell's own (Se with 1 bonds, Se with 3 bonds), which may hold some of the charge, and may be rarer in a real film."]}, "run_times": ["the guest's starting places, by geometry alone, 2 runs: 9 to 11 s each on 4 vCPUs (AMD EPYC 9755).", "relaxations with a learned potential, and not DFT, 20 runs (106 atoms): 5 to 39 s each on one shared H100.", "relaxations at each charge, in r²SCAN at the searches' cutoff, in our DFT code, 2 runs (106 atoms): 165 to 223 s each on one H100.", "relaxations at each charge, in r²SCAN at the searches' cutoff, in our DFT code, 2 runs (106 atoms): 1,465 to 3,133 s each on 4 vCPUs (AMD EPYC 9755).", "single points in r²SCAN, then r²SCAN+rVV10, then PBEsol, with the search for lower states, in our DFT code, 10 runs (105 to 106 atoms): 141 to 2,002 s each on 8 vCPUs (AMD EPYC, AMD EPYC 9755).", "single points in HSE06, then DD-PBE0, with the search for lower states, in our DFT code, 2 runs (105 atoms): 23 to 62 s each on one H200.", "relaxations of the film with the guest taken out, in r²SCAN at the searches' cutoff, in our DFT code, 2 runs (105 atoms): 1,067 to 1,236 s each on 4 vCPUs (AMD EPYC 9755).", "single points in r²SCAN, with the search for lower states, in our DFT code, 2 runs (105 atoms): 751 to 917 s each on 8 vCPUs (AMD EPYC 9755).", "single points in HSE06, then DD-PBE0, with the search for lower states, in our DFT code, 8 runs (106 atoms): 48 to 96 s each on one H100.", "the free atom in r²SCAN, in our DFT code (1 atoms): 1,480 s on 8 vCPUs (AMD EPYC 9755).", "the free atom in r²SCAN+rVV10, in our DFT code (1 atoms): 1,393 s on 8 vCPUs (AMD EPYC 9755).", "the free atom in PBEsol, in our DFT code (1 atoms): 1,204 s on 8 vCPUs (AMD EPYC 9755).", "the free atom in HSE06, in our DFT code (1 atoms): 2,988 s on 8 vCPUs (AMD EPYC 9755).", "the free atom in DD-PBE0, in our DFT code (1 atoms): 2,220 s on 8 vCPUs (AMD EPYC 9755).", "the guest's own crystal, relaxed in r²SCAN, in our DFT code (2 atoms): 22 s on 8 vCPUs (AMD EPYC 9755).", "the guest's own crystal, relaxed in r²SCAN+rVV10, in our DFT code (2 atoms): 23 s on 8 vCPUs (AMD EPYC 9755).", "the guest's own crystal, relaxed in PBEsol, in our DFT code (2 atoms): 19 s on 8 vCPUs (AMD EPYC 9755)."]}